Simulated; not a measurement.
{"series": "Responses to fields and strains: GaN with n Ca on cation sites and n Zr on cation sites, in a cell of 48 formula units, as a film at -2% strain", "what_changes": "the number n", "about": "These values are gathered from the members' own records, and the series may have further members that aren't given here. A pair of members is compared in the methods that have both. The methods disagree on it if two put it in opposite orders, each by more than any stated margin, and it's otherwise too close to tell if one is within that margin. Signs are counted likewise. A percentage is null where the mean size is within the margin. Agreement between methods doesn't show that they're right.", "quantities": [{"quantity": "the wurtzite phase's static permittivity along c", "methods_and_checks": ["DFT, for one domain at 0 K, from structures that the learned potential PET-MAD proposed. Each functional has its own relaxations. Against measurements, the static permittivity of stress-free cells in r²SCAN+rVV10 had errors of +0 to +1% (2 values) in GaN."], "members": [{"member": "n = 0 (Ga48N48)", "r²SCAN+rVV10": 10.3, "r²SCAN": 10.4, "PBEsol": 10.91, "LDA": 10.45}, {"member": "n = 4 (Ga40Ca4Zr4N48)", "r²SCAN+rVV10": 12.17, "r²SCAN": 12.3, "PBEsol": 12.94, "LDA": 12.46}, {"member": "n = 8 (Ga32Ca8Zr8N48)", "r²SCAN+rVV10": 13.24, "r²SCAN": 13.41, "PBEsol": 14.01, "LDA": 13.53}], "agreement": {"margin": 0.05, "all methods": {"on_each_member's_sign": {"agree": 3, "disagree": 0}, "on_each_pair's_order": {"agree": 3, "disagree": 0}}, "r²SCAN against r²SCAN+rVV10": {"on_each_member's_sign": {"agree": 3, "disagree": 0}, "on_each_pair's_order": {"agree": 3, "disagree": 0}, "mean_difference": 0.133, "mean_absolute_difference_as_percent_of_the_mean_size": 1.1, "mean_absolute_difference_in_changes_between_members_as_percent_of_their_mean_size": 2.4}, "PBEsol against r²SCAN+rVV10": {"on_each_member's_sign": {"agree": 3, "disagree": 0}, "on_each_pair's_order": {"agree": 3, "disagree": 0}, "mean_difference": 0.717, "mean_absolute_difference_as_percent_of_the_mean_size": 6.0, "mean_absolute_difference_in_changes_between_members_as_percent_of_their_mean_size": 5.4}, "LDA against r²SCAN+rVV10": {"on_each_member's_sign": {"agree": 3, "disagree": 0}, "on_each_pair's_order": {"agree": 3, "disagree": 0}, "mean_difference": 0.243, "mean_absolute_difference_as_percent_of_the_mean_size": 2.0, "mean_absolute_difference_in_changes_between_members_as_percent_of_their_mean_size": 4.8}}}, {"quantity": "the wurtzite phase's e33, in C/m²", "methods_and_checks": ["DFT, for one domain at 0 K, from structures that the learned potential PET-MAD proposed. Each functional has its own relaxations. This quantity wasn't checked against measurements in GaN."], "members": [{"member": "n = 0 (Ga48N48)", "r²SCAN+rVV10": 0.59, "r²SCAN": 0.52, "PBEsol": 0.55, "LDA": 0.62}, {"member": "n = 4 (Ga40Ca4Zr4N48)", "r²SCAN+rVV10": 0.75, "r²SCAN": 0.69, "PBEsol": 0.73, "LDA": 0.8}, {"member": "n = 8 (Ga32Ca8Zr8N48)", "r²SCAN+rVV10": 0.93, "r²SCAN": 0.83, "PBEsol": 0.89, "LDA": 0.99}], "agreement": {"margin": 0.015, "all methods": {"on_each_member's_sign": {"agree": 3, "disagree": 0}, "on_each_pair's_order": {"agree": 3, "disagree": 0}}, "r²SCAN against r²SCAN+rVV10": {"on_each_member's_sign": {"agree": 3, "disagree": 0}, "on_each_pair's_order": {"agree": 3, "disagree": 0}, "mean_difference": -0.0767, "mean_absolute_difference_as_percent_of_the_mean_size": 10.1, "mean_absolute_difference_in_changes_between_members_as_percent_of_their_mean_size": 11.8}, "PBEsol against r²SCAN+rVV10": {"on_each_member's_sign": {"agree": 3, "disagree": 0}, "on_each_pair's_order": {"agree": 3, "disagree": 0}, "mean_difference": -0.0333, "mean_absolute_difference_as_percent_of_the_mean_size": 4.4, "mean_absolute_difference_in_changes_between_members_as_percent_of_their_mean_size": 5.9}, "LDA against r²SCAN+rVV10": {"on_each_member's_sign": {"agree": 3, "disagree": 0}, "on_each_pair's_order": {"agree": 3, "disagree": 0}, "mean_difference": 0.0467, "mean_absolute_difference_as_percent_of_the_mean_size": 6.2, "mean_absolute_difference_in_changes_between_members_as_percent_of_their_mean_size": 8.8}}}, {"quantity": "the wurtzite phase's d33 with its plane clamped, in pm/V", "methods_and_checks": ["DFT, for one domain at 0 K, from structures that the learned potential PET-MAD proposed. Each functional has its own relaxations. This quantity wasn't checked against measurements in GaN."], "members": [{"member": "n = 0 (Ga48N48)", "r²SCAN+rVV10": 1.31, "r²SCAN": 1.17, "PBEsol": 1.29, "LDA": 1.35}, {"member": "n = 4 (Ga40Ca4Zr4N48)", "r²SCAN+rVV10": 2.24, "r²SCAN": 2.08, "PBEsol": 2.3, "LDA": 2.37}, {"member": "n = 8 (Ga32Ca8Zr8N48)", "r²SCAN+rVV10": 3.6, "r²SCAN": 3.27, "PBEsol": 3.63, "LDA": 3.8}], "agreement": {"margin": 0.05, "all methods": {"on_each_member's_sign": {"agree": 3, "disagree": 0}, "on_each_pair's_order": {"agree": 3, "disagree": 0}}, "r²SCAN against r²SCAN+rVV10": {"on_each_member's_sign": {"agree": 3, "disagree": 0}, "on_each_pair's_order": {"agree": 3, "disagree": 0}, "mean_difference": -0.21, "mean_absolute_difference_as_percent_of_the_mean_size": 8.8, "mean_absolute_difference_in_changes_between_members_as_percent_of_their_mean_size": 8.3}, "PBEsol against r²SCAN+rVV10": {"on_each_member's_sign": {"agree": 3, "disagree": 0}, "on_each_pair's_order": {"agree": 3, "disagree": 0}, "mean_difference": 0.0233, "mean_absolute_difference_as_percent_of_the_mean_size": 1.5, "mean_absolute_difference_in_changes_between_members_as_percent_of_their_mean_size": 3.5}, "LDA against r²SCAN+rVV10": {"on_each_member's_sign": {"agree": 3, "disagree": 0}, "on_each_pair's_order": {"agree": 3, "disagree": 0}, "mean_difference": 0.123, "mean_absolute_difference_as_percent_of_the_mean_size": 5.2, "mean_absolute_difference_in_changes_between_members_as_percent_of_their_mean_size": 7.0}}}, {"quantity": "the wurtzite phase's thickness coupling kt², in %", "methods_and_checks": ["DFT, for one domain at 0 K, from structures that the learned potential PET-MAD proposed. Each functional has its own relaxations. This quantity wasn't checked against measurements in GaN."], "members": [{"member": "n = 0 (Ga48N48)", "r²SCAN+rVV10": 0.8, "r²SCAN": 0.7, "PBEsol": 0.7, "LDA": 0.9}, {"member": "n = 4 (Ga40Ca4Zr4N48)", "r²SCAN+rVV10": 1.5, "r²SCAN": 1.3, "PBEsol": 1.4, "LDA": 1.7}, {"member": "n = 8 (Ga32Ca8Zr8N48)", "r²SCAN+rVV10": 2.8, "r²SCAN": 2.2, "PBEsol": 2.5, "LDA": 3.0}], "agreement": {"margin": 0.15, "all methods": {"on_each_member's_sign": {"agree": 3, "disagree": 0}, "on_each_pair's_order": {"agree": 3, "disagree": 0}}, "r²SCAN against r²SCAN+rVV10": {"on_each_member's_sign": {"agree": 3, "disagree": 0}, "on_each_pair's_order": {"agree": 3, "disagree": 0}, "mean_difference": -0.3, "mean_absolute_difference_as_percent_of_the_mean_size": 17.6, "mean_absolute_difference_in_changes_between_members_as_percent_of_their_mean_size": 25.0}, "PBEsol against r²SCAN+rVV10": {"on_each_member's_sign": {"agree": 3, "disagree": 0}, "on_each_pair's_order": {"agree": 3, "disagree": 0}, "mean_difference": -0.167, "mean_absolute_difference_as_percent_of_the_mean_size": 9.8, "mean_absolute_difference_in_changes_between_members_as_percent_of_their_mean_size": 10.0}, "LDA against r²SCAN+rVV10": {"on_each_member's_sign": {"agree": 3, "disagree": 0}, "on_each_pair's_order": {"agree": 3, "disagree": 0}, "mean_difference": 0.167, "mean_absolute_difference_as_percent_of_the_mean_size": 9.8, "mean_absolute_difference_in_changes_between_members_as_percent_of_their_mean_size": 5.0}}}, {"quantity": "the wurtzite phase's C33, in GPa", "methods_and_checks": ["DFT, for one domain at 0 K, from structures that the learned potential PET-MAD proposed. Each functional has its own relaxations. Against measurements, the stiffness of stress-free cells in r²SCAN+rVV10 had errors of −2 to +5% (5 values) in GaN."], "members": [{"member": "n = 0 (Ga48N48)", "r²SCAN+rVV10": 449.0, "r²SCAN": 443.0, "PBEsol": 425.0, "LDA": 455.0}, {"member": "n = 4 (Ga40Ca4Zr4N48)", "r²SCAN+rVV10": 335.0, "r²SCAN": 331.0, "PBEsol": 317.0, "LDA": 337.0}, {"member": "n = 8 (Ga32Ca8Zr8N48)", "r²SCAN+rVV10": 257.0, "r²SCAN": 255.0, "PBEsol": 245.0, "LDA": 260.0}], "agreement": {"margin": 1.5, "all methods": {"on_each_member's_sign": {"agree": 3, "disagree": 0}, "on_each_pair's_order": {"agree": 3, "disagree": 0}}, "r²SCAN against r²SCAN+rVV10": {"on_each_member's_sign": {"agree": 3, "disagree": 0}, "on_each_pair's_order": {"agree": 3, "disagree": 0}, "mean_difference": -4.0, "mean_absolute_difference_as_percent_of_the_mean_size": 1.2, "mean_absolute_difference_in_changes_between_members_as_percent_of_their_mean_size": 2.1}, "PBEsol against r²SCAN+rVV10": {"on_each_member's_sign": {"agree": 3, "disagree": 0}, "on_each_pair's_order": {"agree": 3, "disagree": 0}, "mean_difference": -18.0, "mean_absolute_difference_as_percent_of_the_mean_size": 5.2, "mean_absolute_difference_in_changes_between_members_as_percent_of_their_mean_size": 6.2}, "LDA against r²SCAN+rVV10": {"on_each_member's_sign": {"agree": 3, "disagree": 0}, "on_each_pair's_order": {"agree": 3, "disagree": 0}, "mean_difference": 3.67, "mean_absolute_difference_as_percent_of_the_mean_size": 1.1, "mean_absolute_difference_in_changes_between_members_as_percent_of_their_mean_size": 2.1}}}]}